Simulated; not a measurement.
{"formula": "Mg2MnRuAs2", "space_group": "Ibam", "property": "Bader charges", "method": {"name": "r²SCAN, with Bader's analysis of the density", "program": "our DFT code", "known_error": "In our tests on over 100 crystals, our DFT code's and VASP's mean charges of an element differed by 0.01 e in the median, and by about 0.3 e at most, in perchlorates, where our DFT code's match a calculation with all the electrons."}, "notes": ["A Bader charge is not an oxidation state: in a salt it's usually smaller, and in an alloy it also counts how the atoms share the space.", "Our own script averages the atoms' charges, and gives any maximum of the density on a bond between two like atoms of a non-metal or metalloid to those atoms.", "Electrons between the atoms, as in an electride, count as an atom's unless the density has a maximum there.", "The remaining notes are on the crystal's structure and ground state.", "r²SCAN can give a metal moments that are too large, or that the real one lacks, and can choose the wrong order."], "structure": {"cell": {"a": 5.553, "b": 12.536, "c": 5.856}, "sites": [["Mg", "8j", 0.237, 0.3386, 0], ["Mn", "4a", 0, 0, 0.25], ["Ru", "4b", 0.5, 0, 0.25], ["As", "8j", 0.2467, 0.1245, 0]], "relaxed_in": "r²SCAN", "starting_structure": "a calculated one from the Alexandria database"}, "values": {"mean_charges_e": {"Mg": 1.6, "Mn": 0.48, "Ru": -0.77, "As": -1.46}, "mean_basin_volumes_Å3": {"Mg": 6.3, "Mn": 12.9, "Ru": 19.6, "As": 28.4}}, "ground_state": {"method": "r²SCAN", "program": "our DFT code", "energy_above_hull_meV_per_atom": 109, "magnetic_order": "antiferromagnetic"}, "run_times": {"this_property": ["Our DFT code, r²SCAN single point with Bader charges (24 atoms, 240 k-points, spin-polarised): 42 s on 16 vCPUs (AMD EPYC)."]}}